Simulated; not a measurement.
{"formula": "Fe3B7O13Cl", "space_group": "R3c", "property": "altermagnetism and spin splitting", "method": {"name": "r²SCAN+U (U = 2.5 eV on Fe)", "program": "dft", "known_error": "Its classing of a given order agreed with a second analysis for all 137 antiferromagnets in our tests, and r²SCAN overstated the largest splitting by 40% in the one metal that we set against photoemission (Yang et al., arXiv:2405.12575)."}, "notes": ["The splittings leave out spin–orbit coupling, and are between each band and the same band of the other spin at its k-point. A mean splitting is over a mesh of 251 k-points that is skewed to keep off the planes where symmetry allows no splitting. Bands are paired in order of energy, which understates a splitting where they cross.", "The remaining notes are on the crystal's structure and ground state.", "In our tests on oxides, the gap in r²SCAN with a U missed measured ones by 0.5 eV on average, and was about as often too wide as too narrow.", "r²SCAN+U can choose the wrong magnetic order, or give one to a crystal that really has none."], "structure": {"cell": {"a": 8.639, "c": 21.053}, "sites": [["Fe", "18b", 0.0381, 0.5184, 0], ["B", "6a", 0, 0, 0.1094], ["B", "18b", 0.0051, 0.501, 0.2558], ["B", "18b", 0.0997, 0.2023, 0.4773], ["O", "6a", 0, 0, 0.493], ["O", "18b", 0.0009, 0.1591, 0.612], ["O", "18b", 0.0231, 0.2246, 0.9185], ["O", "18b", 0.0303, 0.4443, 0.6943], ["O", "18b", 0.0752, 0.3786, 0.1354], ["Cl", "6a", 0, 0, 0.2738]], "relaxed_in": "r²SCAN+U (U = 2.5 eV on Fe)", "starting_structure": "a measured one from the Crystallography Open Database"}, "values": {"is_altermagnet": true, "largest_spin_moment_within_a_sphere_μB": 3.42, "wave_type": "g", "mean_splitting_in_the_top_1_eV_of_filled_states_eV": 0.0, "mean_splitting_in_the_bottom_1_eV_of_empty_states_eV": 0.0, "largest_splitting_in_those_filled_states_eV": 0.002, "is_clearly_below_other_sorts_of_order": true, "best_other_order_less_best_altermagnet_meV_per_magnetic_atom": 0.8}, "ground_state": {"method": "r²SCAN+U", "program": "dft", "energy_above_hull_meV_per_atom": 0, "magnetic_order": "antiferromagnetic"}, "notes_on_the_results": {"notes": ["In the calculated order, spins are parallel out to 3.83 Å, and opposed in all of the Fe–Fe pairs at 4.33 Å and in none at 4.81 Å. The real crystal's pattern can be another.", "It is an altermagnet, of g-wave type. No translation or inversion takes one spin's atoms to the other's, but a glide reflection does. So the two spins' bands are split, with a sign that changes across four surfaces through Γ. Of the orders that were searched, the best that isn't an altermagnet lies 1 meV per Fe higher. An order that alternates from cell to cell is no altermagnet. For each of the 3 distinct ways to double the cell, the one that is most like this order was also run, with no atom moved from this order's own relaxed structure. The lowest of those, which alternates across the (012) planes, lies 0.8 meV per Fe higher. The energy that is given for the best other order counts the lowest of the doubled cells too."]}, "run_times": {"this_property": ["r²SCAN+U single point with band energies (48 atoms, 108 k-points, bands at 125 k-points, spin-polarised): 3.3 min on 16 vCPUs (AMD EPYC).", "r²SCAN+U single point, 4 runs (spin-polarised): from 28 s (48 atoms, 4×4×4 k-mesh) to 1.8 min (96 atoms, 32 k-points) on 16 vCPUs (AMD EPYC), summing to 4.7 min.", "Together these used 2.1 vCPU-hours."]}}